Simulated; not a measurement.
{"formula": "Rb2ZnNiF6", "space_group": "Fm-3m", "property": "relaxed structure and formation energy", "method": {"name": "r²SCAN+U (U = 2.4 eV on Ni)", "program": "dft", "known_error": "On oxides and halides with a U in our tests, it missed measured formation enthalpies by 0.03 eV per atom and volumes by 1% on average. Its competing phases and elements may have used any of our builds. Put on one zero, their energies agreed within 0.13 meV per atom in nine of ten, but about one magnetic run in fifty ended in another state."}, "notes": ["A learned potential took the relaxation's first steps, and DFT finished it. No distortion of lower symmetry was looked for, except any that an order of spins or orbitals brings, so the crystal may be unstable against one.", "The hull is built from a list of measured and predicted phases of these elements, in the same method. Most of those were relaxed by a learned potential and then loosely by DFT, which in a few left the potential's cell as it was.", "The energies of the metals with a U, and of O₂, F₂ and Cl₂, each have a shift that is fitted to measured formation enthalpies.", "In our tests on fluorides of Cr and Co, the method favoured the metal's higher valence by about 0.2 eV per metal atom, which bears on the energy above the hull.", "The formation energy is relative to bcc Rb, hcp Zn, Ni's fitted energy and F₂'s fitted energy.", "Our list of phases has no other structure of this formula, so none was compared.", "Its gap is called direct or indirect in the zone of the magnetic cell, which is twice as large as the crystal's primitive cell and folds its bands.", "In our tests on five chlorides and bromides, the gap in r²SCAN with a U was up to 1.5 eV too narrow. We have tested no fluoride, whose gap may be several eV too narrow.", "r²SCAN+U can choose the wrong magnetic order, or give one to a crystal that really has none."], "caution": "Some of these results are doubtful; see the notes after them.", "structure": {"cell": {"a": 8.18}, "sites": [["Rb", "8c", 0.25, 0.25, 0.25], ["Zn", "4a", 0, 0, 0], ["Ni", "4b", 0.5, 0.5, 0.5], ["F", "24e", 0.251, 0, 0]], "relaxed_in": "r²SCAN+U (U = 2.4 eV on Ni)", "before_relaxation": {"source": "a calculated one from the Alexandria database", "space_group": "Fm-3m", "cell": {"a": 8.314}, "sites": [["Rb", "8c", 0.25, 0.25, 0.25], ["Zn", "4a", 0, 0, 0], ["Ni", "4b", 0.5, 0.5, 0.5], ["F", "24e", 0.2517, 0, 0]]}}, "values": {"formation_energy_eV_per_atom": -2.737, "energy_above_hull_meV_per_atom": 2, "band_gap_eV": 4.57, "gap_is_direct": false, "least_direct_gap_eV": 4.72, "density_g_per_cm3": 4.96, "volume_Å3_per_atom": 13.69, "magnetic_order": "antiferromagnetic", "kind_of_order_is_decided_in_this_method": true, "net_moment_μB_per_formula_unit": 0.0, "dimensions_of_bonding": 3, "is_polar": false, "nearest_neighbours_Å": {"Ni–F": 2.04, "Zn–F": 2.05, "Rb–F": 2.89}, "neighbours": {"Rb": "12 F at 2.89 Å [RbF₁₂ cuboctahedron]", "Zn": "6 F at 2.05 Å [ZnF₆ octahedron]", "Ni": "6 F at 2.04 Å [NiF₆ octahedron]", "F": "1 Ni at 2.04 Å, 1 Zn at 2.05 Å (Ni–F–Zn 180°) and 4 Rb at 2.89 Å"}, "shortest_distances_of_other_pairs_Å": {"Rb–Zn": 3.54, "Rb–Ni": 3.54}, "lowest_mixture_of_other_formulas": [{"formula": "RbNiF3", "space_group": "Pm-3m", "share_of_atoms": 0.5, "formation_energy_eV_per_atom": -2.649, "structure_is_by_analogy": true}, {"formula": "RbZnF3", "space_group": "Pm-3m", "share_of_atoms": 0.5, "formation_energy_eV_per_atom": -2.83, "structure_is_by_analogy": true}], "energy_above_that_mixture_meV_per_atom": 2}, "notes_on_the_results": {"notes": ["Through its 6 F, Zn shares corners with 6 Ni. Through its 6 F, Ni shares corners with 6 Zn. That count leaves out Rb.", "The RbNiF₃ in the mixture lies 2 meV per atom below a measured form, which is in space group P6_3/mmc (COD 1526766).", "In rougher runs, whose k-points may differ, another magnetic order lies only 0.9 meV per Ni above the one that is given, and has a gap in r²SCAN+U that is about 0.4 eV wider.", "Occupations of the d shells' natural orbitals, out of 1 for each spin, with U = 2.4 eV on Ni: Ni, majority 1.00 × 5 and minority 1.00 × 3, 0.10 × 2."]}, "run_times": {"relaxation_and_ground_state": ["The learned potential PET-OMat, first guess at the structure, which DFT may not use (10 atoms): 9 s on 4 vCPUs (Intel Xeon).", "r²SCAN+U single point, 7 runs: from 5 s (10 atoms, 4×4×4 k-mesh, light settings) to 10 s (20 atoms, 32 k-points, spin-polarised, light settings) on 4 vCPUs (AMD EPYC), summing to 54 s.", "r²SCAN+U single point (20 atoms, 216 k-points, spin-polarised): 11 s on 16 vCPUs (AMD EPYC).", "r²SCAN+U relaxation (10 atoms, 4×4×4 k-mesh, spin-polarised, 5 steps): 7 s on 4 vCPUs (AMD EPYC).", "r²SCAN+U single point with band energies, 3 runs (20 atoms, 216 k-points, spin-polarised): from 11 s (bands at 18 k-points) to 13 s (bands at 46 k-points) on 16 vCPUs (AMD EPYC), summing to 37 s.", "Together these used 17 vCPU-minutes."]}}